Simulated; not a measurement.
{"material": "Pd on ZnS(110)", "family": "semiconductors under one contact", "design": {"semiconductor": "ZnS", "face": "(110)", "contact": "Pd"}, "name": "Pd on ZnS(110)", "semiconductor": "ZnS", "semiconductor_face": "(110)", "contact": "Pd", "contact_structure": "fcc", "contact_space_group": "Fm-3m", "spin": "none, so any magnetic order is left out", "terminating_element": null, "segregated_element": null, "method": "Periodic cells of alternating semiconductor and contact, each with two interfaces and its own orientation of the contact, which takes the strain. The learned potential PET-MAD chose each cell's endings and arrangement. Our DFT code then relaxed all but the semiconductor's middle in r²SCAN (PAW, 480 eV). A barrier joins r²SCAN's Fermi level to the bulk's HSE06 band edges through the electrostatic potential in that middle, with spin–orbit coupling in the valence edge. It and the interface energy are means of the cell's two interfaces. The interface energy is against the bulk semiconductor and the strained contact, whose strain energy is the learned potential's, at the chemical potentials given, which are in the middle of any range that is left free, and against the pure element for any added atoms. That with no reservoir has each cell at the potentials that favour it least, of those that the two crystals allow. A relaxation has settled once its forces are under 0.12 eV/Å and the next step promises under 0.03 eV, or once they are under 0.35 eV/Å and two steps have gained under 0.03 eV.", "check_against_measurements": {"summary": "The calculated electron barriers were compared with 84 published values, for cleanly laid metals and a few silicides on 16 semiconductors, and their difference between two semiconductors under one contact was 0.42 eV off (root mean square), or 0.38 eV without two partly finished cases. Diamond, SiC, GaN and ZnO were then set aside, as their barriers had been 0.6 to 1.2 eV off in separate checks of changing the contact, and on the other eleven it was 0.30 eV off, against 0.58 eV for predicting none, with barriers that were 0.16 eV too low on average, and nearly 0.4 eV on ZnS, ZnTe and CdTe. The difference between two contacts on one III–V crystal was worse than predicting none, and so was that between two nitrides or other such compounds on Si or Ge. On Ge, counting a later comparison, six of the seven contacts that were calculated under 0.35 eV measure 0.49 to 0.60. The ordered alloys, InAs, GaSb, AlSb, AlP, BP, BAs, BeTe, CdSe, the polar faces of CdS, compound contacts on any of these but Si and Ge, hole barriers, interface energies and the effect of changing the face are unchecked.", "properties": {"electron barrier": {"bar": "missed, with an error in a change of 0.42 eV, against a bar of 0.40 and 1.50 for predicting no change, once two partly finished cases are counted", "least_change_taken_as_resolved": "0.45 eV"}}, "failed": {"a barrier's change between two contacts on one III–V crystal": "an error in a change of 0.22 eV, against a bar of 0.40 and 0.17 for predicting no change", "a barrier's change between two nitrides or other such compounds on Si or Ge": "an error in a change of 0.36 eV, against a bar of 0.40 and 0.26 for predicting no change"}}, "notes": ["every interface is clean and at 0 K; the search lets the outer 3 to 4 Å of each crystal mix, which for a reactive metal can take up most or all of the contact, as that may be only 11 Å thick", "the search is short and can miss the lowest arrangement, and the barriers have no image lowering or band bending", "the k-mesh is shifted to leave out the zone's centre, so states at a band's very edge aren't sampled; a negative barrier means that the Fermi level lies in the band, and its size is rough", "VASP supplied the band edges' small steps from the k-mesh to the true extrema, and the spin–orbit shift"], "caution": "Some of these results are doubtful; see the notes after them.", "electron_barrier_eV": 1.62, "hole_barrier_eV": 1.74, "hse06_band_gap_eV": 3.36, "interface_energy_J_per_m2": 0.74, "interface_energy_with_no_reservoir_J_per_m2": 0.74, "values_are": "means over the cells", "cells_without_a_result": 0, "barrier_standard_error_eV": 0.1, "barrier_standard_error_is": "from these cells' scatter", "chemical_potentials_against_the_elements_eV": {"Zn": -0.98, "S": -0.98, "Pd": 0.0}, "cells": [{"contact_face": "(110)", "contact_strains_percent": [-2.5, -2.5], "area_angstrom2": 41.1, "formula": "Pd36S26Zn26", "electron_barrier_eV": 1.86, "hole_barrier_eV": 1.5, "interface_energy_J_per_m2": 0.6, "k_mesh": [4, 4, 1], "largest_force_eV_per_angstrom": 0.041, "relaxation_settled": true, "thickest_mixed_layer_angstrom": 1.6, "contact_atoms": 36, "contact_atoms_over_3.6_angstrom_from_the_semiconductors": 16, "structure_from_the_learned_potential": {"lattice_angstrom": [[3.81, 5.388, 0.0], [-3.81, 5.388, 0.0], [0.019, 0.023, 37.351]], "species": ["Pd", "Pd", "Pd", "Pd", "Pd", "Pd", "Pd", "Pd", "Zn", "Zn", "Pd", "Pd", "Pd", "S", "Pd", "S", "S", "S", "Zn", "Zn", "Zn", "Zn", "S", "S", "S", "S", "Zn", "Zn", "S", "S", "Zn", "Zn", "S", "S", "Zn", "Zn", "S", "S", "Zn", "Zn", "S", "S", "Zn", "Zn", "S", "S", "Zn", "Zn", "S", "S", "Zn", "Zn", "S", "S", "Zn", "Zn", "Zn", "Zn", "S", "S", "S", "S", "Pd", "Pd", "Pd", "Pd", "Zn", "Zn", "Pd", "Pd", "Pd", "Pd", "Pd", "Pd", "Pd", "Pd", "Pd", "Pd", "Pd", "Pd", "Pd", "Pd", "Pd", "Pd", "Pd", "Pd", "Pd", "Pd"], "cartesian_positions_angstrom": [[-1.439, 4.194, -15.822], [2.381, 4.199, -15.82], [-1.426, 6.886, -15.825], [2.362, 6.886, -15.818], [0.476, 2.869, -14.389], [0.464, 8.235, -14.334], [-3.323, 5.537, -14.352], [0.47, 5.536, -14.278], [2.47, 6.876, -13.245], [-1.459, 6.878, -13.248], [2.406, 4.201, -12.833], [-1.48, 4.139, -12.834], [0.56, 7.135, -11.629], [0.417, 4.641, -11.618], [0.576, 2.22, -11.646], [0.435, 9.481, -11.465], [-1.916, 6.816, -9.607], [1.98, 6.77, -9.556], [0.075, 10.781, -9.47], [0.02, 5.516, -9.36], [-1.922, 8.076, -7.663], [1.901, 8.076, -7.642], [-0.011, 4.046, -7.607], [-0.005, 9.409, -7.612], [-1.909, 6.746, -5.729], [1.91, 6.738, -5.72], [-3.806, 5.386, -5.715], [-0.002, 5.402, -5.701], [0.0, 9.429, -3.81], [0.0, 4.041, -3.81], [1.905, 2.694, -3.81], [1.905, 8.082, -3.81], [-1.905, 6.735, -1.905], [1.905, 6.735, -1.905], [0.0, 0.0, -1.905], [0.0, 5.388, -1.905], [0.0, 9.429, 0.0], [0.0, 4.041, 0.0], [-1.905, 8.082, 0.0], [-1.905, 2.694, 0.0], [-1.905, 6.735, 1.905], [1.905, 6.735, 1.905], [-3.81, 5.388, 1.905], [0.0, 5.388, 1.905], [0.0, 9.429, 3.81], [0.0, 4.041, 3.81], [1.905, 2.694, 3.81], [-1.905, 2.694, 3.81], [-1.899, 6.737, 5.72], [1.901, 6.745, 5.729], [-3.811, 5.402, 5.702], [0.004, 5.385, 5.719], [-0.01, 9.43, 7.601], [-0.004, 4.016, 7.613], [-1.906, 8.071, 7.645], [1.888, 8.07, 7.668], [0.022, 10.898, 9.355], [0.077, 5.382, 9.478], [-1.826, 6.762, 9.555], [1.896, 6.806, 9.609], [0.45, 4.074, 11.472], [0.432, 10.009, 11.593], [0.601, 7.604, 11.662], [0.579, 1.724, 11.635], [2.351, 4.176, 12.84], [-1.392, 4.235, 12.838], [2.377, 6.901, 13.264], [-1.326, 6.904, 13.26], [-3.321, 5.558, 14.3], [0.503, 5.561, 14.358], [0.483, 2.871, 14.343], [0.494, 8.28, 14.4], [-1.429, 6.909, 15.831], [2.401, 6.909, 15.837], [-1.409, 4.222, 15.832], [2.388, 4.217, 15.833], [-3.322, 5.561, 17.239], [0.488, 2.871, 17.249], [0.488, 5.565, 17.254], [0.488, 8.26, 17.25], [2.392, 6.911, 18.683], [-1.416, 4.218, 18.681], [-1.416, 6.911, 18.681], [2.393, 4.218, 18.682], [0.489, 8.259, 20.114], [-3.321, 5.564, 20.109], [0.488, 2.871, 20.113], [0.489, 5.561, 20.126]]}, "structure_relaxed_in_r2scan": {"lattice_angstrom": [[3.81, 5.388, 0.0], [-3.81, 5.388, 0.0], [0.016, 0.022, 37.38]], "species": ["Pd", "Pd", "Pd", "Pd", "Pd", "Pd", "Pd", "Pd", "Zn", "Zn", "Pd", "Pd", "Pd", "S", "Pd", "S", "S", "S", "Zn", "Zn", "Zn", "Zn", "S", "S", "S", "S", "Zn", "Zn", "S", "S", "Zn", "Zn", "S", "S", "Zn", "Zn", "S", "S", "Zn", "Zn", "S", "S", "Zn", "Zn", "S", "S", "Zn", "Zn", "S", "S", "Zn", "Zn", "S", "S", "Zn", "Zn", "Zn", "Zn", "S", "S", "S", "S", "Pd", "Pd", "Pd", "Pd", "Zn", "Zn", "Pd", "Pd", "Pd", "Pd", "Pd", "Pd", "Pd", "Pd", "Pd", "Pd", "Pd", "Pd", "Pd", "Pd", "Pd", "Pd", "Pd", "Pd", "Pd", "Pd"], "cartesian_positions_angstrom": [[-1.432, 4.2, -15.83], [2.391, 4.204, -15.83], [-1.42, 6.894, -15.836], [2.372, 6.896, -15.83], [0.48, 2.878, -14.403], [0.478, 8.248, -14.334], [-3.325, 5.543, -14.367], [0.481, 5.554, -14.295], [2.474, 6.888, -13.223], [-1.468, 6.881, -13.237], [2.409, 4.202, -12.833], [-1.452, 4.164, -12.827], [0.529, 7.086, -11.615], [0.437, 4.646, -11.578], [0.572, 2.22, -11.617], [0.447, 9.454, -11.452], [-1.927, 6.804, -9.602], [1.968, 6.765, -9.54], [0.053, 10.771, -9.496], [0.006, 5.508, -9.344], [-1.93, 8.073, -7.664], [1.888, 8.078, -7.639], [-0.02, 4.04, -7.594], [-0.016, 9.412, -7.617], [-1.914, 6.743, -5.729], [1.904, 6.738, -5.718], [-3.813, 5.384, -5.719], [-0.005, 5.403, -5.697], [0.0, 9.429, -3.81], [0.0, 4.041, -3.81], [1.905, 2.694, -3.81], [1.905, 8.082, -3.81], [-1.905, 6.735, -1.905], [1.905, 6.735, -1.905], [0.0, 0.0, -1.905], [0.0, 5.388, -1.905], [0.0, 9.429, 0.0], [0.0, 4.041, 0.0], [-1.905, 8.082, 0.0], [-1.905, 2.694, 0.0], [-1.905, 6.735, 1.905], [1.905, 6.735, 1.905], [-3.81, 5.388, 1.905], [0.0, 5.388, 1.905], [0.0, 9.429, 3.81], [0.0, 4.041, 3.81], [1.905, 2.694, 3.81], [-1.905, 2.694, 3.81], [-1.902, 6.737, 5.716], [1.899, 6.742, 5.727], [-3.812, 5.403, 5.695], [0.0, 5.382, 5.72], [-0.014, 9.423, 7.586], [-0.01, 4.02, 7.616], [-1.916, 8.074, 7.637], [1.886, 8.069, 7.663], [0.016, 10.891, 9.335], [0.064, 5.373, 9.5], [-1.831, 6.759, 9.536], [1.893, 6.797, 9.599], [0.464, 4.054, 11.456], [0.455, 10.016, 11.555], [0.59, 7.602, 11.62], [0.546, 1.682, 11.613], [2.38, 4.195, 12.827], [-1.388, 4.233, 12.832], [2.365, 6.904, 13.242], [-1.323, 6.912, 13.227], [-3.311, 5.575, 14.306], [0.502, 5.565, 14.364], [0.496, 2.882, 14.331], [0.498, 8.287, 14.402], [-1.42, 6.917, 15.831], [2.407, 6.916, 15.837], [-1.402, 4.225, 15.829], [2.395, 4.222, 15.83], [-3.316, 5.559, 17.238], [0.494, 2.875, 17.247], [0.494, 5.566, 17.257], [0.496, 8.262, 17.251], [2.398, 6.911, 18.692], [-1.407, 4.218, 18.69], [-1.411, 6.911, 18.688], [2.401, 4.218, 18.688], [0.493, 8.263, 20.13], [-3.317, 5.566, 20.121], [0.495, 2.873, 20.127], [0.493, 5.559, 20.144]]}}, {"contact_face": "(111)", "contact_strains_percent": [-0.5, -2.5], "area_angstrom2": 102.6, "formula": "Pd97S70Zn70", "electron_barrier_eV": 1.56, "hole_barrier_eV": 1.8, "interface_energy_J_per_m2": 0.78, "k_mesh": [6, 2, 1], "largest_force_eV_per_angstrom": 0.065, "relaxation_settled": true, "thickest_mixed_layer_angstrom": 2.9, "contact_atoms": 97, "contact_atoms_over_3.6_angstrom_from_the_semiconductors": 49, "structure_from_the_learned_potential": {"lattice_angstrom": [[0.0, 5.388, 0.0], [-19.049, 0.0, 0.0], [5.078, 1.61, 40.476]], "species": ["Pd", "Pd", "Pd", "Pd", "Pd", "Pd", "Pd", "Pd", "Pd", "Pd", "Pd", "Pd", "Pd", "Pd", "Pd", "Pd", "Zn", "Zn", "Zn", "Pd", "Pd", "Pd", "Pd", "Pd", "Pd", "Pd", "Pd", "Pd", "Pd", "Pd", "Pd", "S", "Zn", "Pd", "Pd", "S", "S", "Zn", "Pd", "Pd", "S", "S", "Pd", "S", "S", "S", "Zn", "Zn", "S", "S", "Zn", "Zn", "Zn", "Zn", "Zn", "Zn", "Zn", "S", "Zn", "S", "S", "S", "S", "S", "S", "S", "S", "S", "Zn", "Zn", "Zn", "Zn", "Zn", "S", "S", "S", "S", "S", "Zn", "Zn", "Zn", "Zn", "Zn", "S", "S", "S", "S", "S", "Zn", "Zn", "Zn", "Zn", "Zn", "S", "S", "S", "S", "S", "Zn", "Zn", "Zn", "Zn", "Zn", "S", "S", "S", "S", "S", "Zn", "Zn", "Zn", "Zn", "Zn", "S", "S", "S", "S", "S", "Zn", "Zn", "Zn", "Zn", "Zn", "S", "S", "S", "S", "S", "Zn", "Zn", "Zn", "Zn", "Zn", "S", "S", "S", "S", "S", "Zn", "Zn", "Zn", "Zn", "Zn", "Zn", "Zn", "Zn", "Zn", "S", "Zn", "S", "S", "S", "S", "S", "S", "S", "Zn", "Zn", "Zn", "Zn", "Zn", "S", "S", "S", "S", "Zn", "Pd", "Zn", "Zn", "Pd", "S", "S", "S", "Pd", "Pd", "Pd", "Pd", "Pd", "Pd", "Pd", "Pd", "Pd", "Pd", "Pd", "Pd", "Pd", "Pd", "Zn", "Zn", "Pd", "Pd", "Pd", "Pd", "Pd", "Pd", "Pd", "Pd", "Pd", "Pd", "Pd", "Pd", "Pd", "Pd", "Pd", "Pd", "Pd", "Pd", "Pd", "Pd", "Pd", "Pd", "Pd", "Pd", "Pd", "Pd", "Pd", "Pd", "Pd", "Pd", "Pd", "Pd", "Pd", "Pd", "Pd", "Pd", "Pd", "Pd", "Pd", "Pd", "Pd", "Pd", "Pd", "Pd", "Pd", "Pd", "Pd", "Pd"], "cartesian_positions_angstrom": [[-10.801, 3.057, -15.908], [-18.003, 1.598, -15.975], [-1.354, 3.027, -15.969], [-15.599, 2.976, -15.933], [-15.594, 0.262, -15.936], [-5.985, 3.052, -15.821], [-18.008, 4.286, -15.951], [-10.82, 0.357, -15.865], [-8.415, 4.447, -15.847], [-1.334, 0.29, -15.906], [-13.158, 1.671, -15.84], [-13.205, 4.368, -15.833], [-3.662, 1.648, -15.786], [-6.062, 0.369, -15.67], [-8.404, 1.743, -15.741], [-3.692, 4.357, -15.706], [-0.682, 1.777, -13.962], [-17.175, 0.146, -13.888], [-10.128, 1.726, -13.763], [-14.806, 1.595, -13.745], [-9.977, 4.425, -13.636], [-7.414, 3.217, -13.632], [-17.264, 2.76, -13.669], [-0.48, 4.331, -13.596], [-12.36, 2.982, -13.528], [-14.879, 4.278, -13.524], [-2.761, 0.357, -13.45], [-4.296, 2.666, -13.409], [-12.395, 0.317, -13.406], [-5.383, 5.22, -13.09], [-7.9, 0.634, -13.232], [-3.646, 4.331, -11.846], [-6.104, 1.977, -11.833], [-18.694, 0.988, -11.891], [-1.953, 2.644, -11.791], [-11.362, 4.247, -11.758], [-7.373, 4.376, -11.633], [-13.564, 1.865, -11.606], [-16.052, 0.583, -11.599], [-9.325, 2.866, -11.543], [-0.182, 4.079, -11.308], [-14.848, 3.94, -11.24], [-17.07, 3.35, -11.071], [-9.502, 1.385, -9.655], [-2.001, 1.428, -9.624], [-5.731, 1.382, -9.62], [-3.833, 5.406, -9.63], [-11.323, 5.36, -9.592], [-17.139, 1.399, -9.431], [-13.222, 1.302, -9.422], [-7.632, 5.449, -9.465], [-0.115, 5.538, -9.334], [-15.15, 5.442, -9.238], [-9.509, 2.626, -7.683], [-1.968, 2.694, -7.672], [-5.71, 2.706, -7.675], [-13.257, 2.727, -7.575], [-3.837, 4.08, -7.701], [-17.168, 2.756, -7.529], [-11.363, 4.042, -7.668], [-7.628, 4.024, -7.656], [-0.046, 4.044, -7.587], [-15.212, 3.998, -7.506], [-13.3, 1.342, -5.706], [-9.508, 1.346, -5.729], [-5.719, 1.36, -5.751], [-1.93, 1.367, -5.739], [-17.158, 1.336, -5.694], [-11.394, -0.016, -5.729], [-7.61, -0.013, -5.729], [-3.824, -0.006, -5.739], [-0.037, 0.014, -5.687], [-15.225, 0.035, -5.661], [-11.43, 4.041, -3.81], [-7.62, 4.041, -3.81], [-3.81, 4.041, -3.81], [0.0, 4.041, -3.81], [-15.24, 4.041, -3.81], [-9.525, 2.694, -3.81], [-5.715, 2.694, -3.81], [-1.905, 2.694, -3.81], [-17.144, 2.694, -3.81], [-13.335, 2.694, -3.81], [-9.525, 1.347, -1.905], [-5.715, 1.347, -1.905], [-1.905, 1.347, -1.905], [-17.144, 1.347, -1.905], [-13.335, 1.347, -1.905], [-7.62, 0.0, -1.905], [-3.81, 0.0, -1.905], [0.0, 0.0, -1.905], [-15.24, 0.0, -1.905], [-11.43, 0.0, -1.905], [-7.62, 4.041, 0.0], [-3.81, 4.041, 0.0], [0.0, 4.041, 0.0], [-15.24, 4.041, 0.0], [-11.43, 4.041, 0.0], [-5.715, 2.694, 0.0], [-1.905, 2.694, 0.0], [-17.144, 2.694, 0.0], [-13.335, 2.694, 0.0], [-9.525, 2.694, 0.0], [-5.715, 1.347, 1.905], [-1.905, 1.347, 1.905], [-17.144, 1.347, 1.905], [-13.335, 1.347, 1.905], [-9.525, 1.347, 1.905], [-3.81, 0.0, 1.905], [0.0, 0.0, 1.905], [-15.24, 0.0, 1.905], [-11.43, 0.0, 1.905], [-7.62, 0.0, 1.905], [-3.81, 4.041, 3.81], [0.0, 4.041, 3.81], [-15.24, 4.041, 3.81], [-11.43, 4.041, 3.81], [-7.62, 4.041, 3.81], [-1.905, 2.694, 3.81], [-17.144, 2.694, 3.81], [-13.335, 2.694, 3.81], [-9.525, 2.694, 3.81], [-5.715, 2.694, 3.81], [-1.907, 1.353, 5.731], [-17.155, 1.35, 5.724], [-13.338, 1.337, 5.699], [-9.518, 1.34, 5.707], [-5.707, 1.35, 5.726], [-0.008, -0.003, 5.722], [-15.252, 0.003, 5.706], [-11.426, 0.003, 5.708], [-7.609, -0.001, 5.713], [-3.806, -0.004, 5.724], [-11.425, 4.03, 7.6], [-7.61, 4.035, 7.615], [-15.253, 4.033, 7.601], [-3.803, 4.054, 7.646], [-0.013, 4.055, 7.646], [-13.336, 2.696, 7.586], [-9.518, 2.689, 7.606], [-5.698, 2.692, 7.638], [-17.166, 2.696, 7.632], [-1.907, 2.69, 7.649], [-15.252, 5.41, 9.475], [-7.616, 5.398, 9.501], [-11.421, 5.357, 9.511], [-3.794, 5.382, 9.573], [-13.328, 1.317, 9.468], [-0.021, 5.38, 9.573], [-9.526, 1.329, 9.507], [-5.702, 1.344, 9.561], [-17.167, 1.347, 9.555], [-1.906, 1.379, 9.594], [-15.256, 4.002, 11.334], [-7.609, 4.008, 11.382], [-11.426, 3.956, 11.394], [-5.665, 2.763, 11.391], [-13.353, 2.661, 11.355], [-1.9, 2.844, 11.413], [-17.203, 2.759, 11.39], [-9.502, 2.641, 11.434], [-3.816, 4.121, 11.529], [-19.04, 4.134, 11.538], [-13.374, 1.263, 13.195], [-9.528, 1.225, 13.274], [-11.504, 5.15, 13.334], [-3.858, 0.297, 13.365], [-7.668, 5.118, 13.363], [-15.114, 5.032, 13.342], [-18.985, 0.322, 13.374], [-1.907, 1.623, 13.504], [-5.763, 1.749, 13.583], [-17.081, 1.784, 13.606], [-1.854, 3.255, 15.199], [-6.591, 3.313, 15.188], [-16.145, 3.297, 15.194], [-11.357, 3.354, 15.373], [-13.735, 1.968, 15.362], [-9.001, 1.991, 15.397], [-4.222, 1.979, 15.454], [-16.214, 0.542, 15.399], [-6.554, 0.567, 15.462], [-13.712, 4.642, 15.408], [-9.007, 4.656, 15.463], [-18.556, 1.986, 15.466], [-1.865, 0.484, 15.516], [-11.372, 0.674, 15.624], [-4.215, 4.584, 15.662], [-18.531, 4.587, 15.649], [-8.154, 3.277, 17.656], [-15.367, 4.601, 17.609], [-15.342, 1.924, 17.649], [-1.053, 4.578, 17.729], [-5.804, 4.612, 17.712], [-3.396, 3.258, 17.729], [-12.949, 3.269, 17.678], [-17.708, 3.252, 17.718], [-1.036, 1.908, 17.761], [-5.794, 1.942, 17.743], [-8.169, 0.595, 17.742], [-3.423, 0.573, 17.78], [-17.731, 0.563, 17.755], [-10.556, 4.636, 17.778], [-10.538, 1.971, 17.793], [-12.978, 0.58, 17.763], [-7.359, 4.644, 20.019], [-7.361, 1.958, 20.007], [-4.971, 3.293, 20.034], [-2.595, 4.619, 20.066], [-4.982, 0.597, 20.039], [-2.597, 1.931, 20.086], [-0.223, 3.262, 20.067], [-16.904, 4.601, 19.992], [-0.227, 0.567, 20.071], [-16.912, 1.914, 20.017], [-14.532, 3.259, 19.937], [-12.141, 4.617, 20.001], [-14.548, 0.566, 19.958], [-12.144, 1.929, 20.004], [-9.727, 3.298, 20.026], [-9.743, 0.598, 20.04], [-6.544, 3.309, 22.307], [-6.548, 0.619, 22.307], [-4.158, 1.97, 22.354], [-1.776, 3.288, 22.392], [-4.147, 4.655, 22.334], [-1.77, 0.601, 22.375], [-18.47, 1.923, 22.405], [-16.102, 3.259, 22.271], [-18.448, 4.621, 22.367], [-16.115, 0.574, 22.269], [-13.728, 1.9, 22.249], [-11.318, 3.261, 22.258], [-13.726, 4.595, 22.215], [-11.327, 0.568, 22.278], [-8.918, 1.946, 22.31], [-8.922, 4.639, 22.317]]}, "structure_relaxed_in_r2scan": {"lattice_angstrom": [[0.0, 5.388, 0.0], [-19.049, 0.0, 0.0], [5.118, 1.609, 40.508]], "species": ["Pd", "Pd", "Pd", "Pd", "Pd", "Pd", "Pd", "Pd", "Pd", "Pd", "Pd", "Pd", "Pd", "Pd", "Pd", "Pd", "Zn", "Zn", "Zn", "Pd", "Pd", "Pd", "Pd", "Pd", "Pd", "Pd", "Pd", "Pd", "Pd", "Pd", "Pd", "S", "Zn", "Pd", "Pd", "S", "S", "Zn", "Pd", "Pd", "S", "S", "Pd", "S", "S", "S", "Zn", "Zn", "S", "S", "Zn", "Zn", "Zn", "Zn", "Zn", "Zn", "Zn", "S", "Zn", "S", "S", "S", "S", "S", "S", "S", "S", "S", "Zn", "Zn", "Zn", "Zn", "Zn", "S", "S", "S", "S", "S", "Zn", "Zn", "Zn", "Zn", "Zn", "S", "S", "S", "S", "S", "Zn", "Zn", "Zn", "Zn", "Zn", "S", "S", "S", "S", "S", "Zn", "Zn", "Zn", "Zn", "Zn", "S", "S", "S", "S", "S", "Zn", "Zn", "Zn", "Zn", "Zn", "S", "S", "S", "S", "S", "Zn", "Zn", "Zn", "Zn", "Zn", "S", "S", "S", "S", "S", "Zn", "Zn", "Zn", "Zn", "Zn", "S", "S", "S", "S", "S", "Zn", "Zn", "Zn", "Zn", "Zn", "Zn", "Zn", "Zn", "Zn", "S", "Zn", "S", "S", "S", "S", "S", "S", "S", "Zn", "Zn", "Zn", "Zn", "Zn", "S", "S", "S", "S", "Zn", "Pd", "Zn", "Zn", "Pd", "S", "S", "S", "Pd", "Pd", "Pd", "Pd", "Pd", "Pd", "Pd", "Pd", "Pd", "Pd", "Pd", "Pd", "Pd", "Pd", "Zn", "Zn", "Pd", "Pd", "Pd", "Pd", "Pd", "Pd", "Pd", "Pd", "Pd", "Pd", "Pd", "Pd", "Pd", "Pd", "Pd", "Pd", "Pd", "Pd", "Pd", "Pd", "Pd", "Pd", "Pd", "Pd", "Pd", "Pd", "Pd", "Pd", "Pd", "Pd", "Pd", "Pd", "Pd", "Pd", "Pd", "Pd", "Pd", "Pd", "Pd", "Pd", "Pd", "Pd", "Pd", "Pd", "Pd", "Pd", "Pd", "Pd"], "cartesian_positions_angstrom": [[-10.805, 3.047, -15.917], [-18.016, 1.6, -15.98], [-1.36, 3.019, -15.991], [-15.603, 2.976, -15.93], [-15.604, 0.266, -15.951], [-5.994, 3.029, -15.832], [-18.007, 4.29, -15.966], [-10.82, 0.348, -15.882], [-8.411, 4.426, -15.867], [-1.355, 0.285, -15.926], [-13.16, 1.667, -15.825], [-13.21, 4.364, -15.843], [-3.678, 1.64, -15.778], [-6.06, 0.343, -15.661], [-8.406, 1.719, -15.753], [-3.7, 4.343, -15.757], [-0.7, 1.751, -13.983], [-17.179, 0.149, -13.895], [-10.123, 1.73, -13.765], [-14.84, 1.586, -13.729], [-9.961, 4.443, -13.655], [-7.426, 3.238, -13.639], [-17.28, 2.776, -13.674], [-0.494, 4.314, -13.627], [-12.37, 2.974, -13.523], [-14.863, 4.269, -13.528], [-2.786, 0.322, -13.483], [-4.32, 2.702, -13.413], [-12.407, 0.309, -13.384], [-5.362, 5.277, -13.049], [-7.883, 0.647, -13.24], [-3.628, 4.329, -11.808], [-6.113, 2.022, -11.802], [-18.738, 1.018, -11.884], [-1.931, 2.668, -11.789], [-11.376, 4.238, -11.782], [-7.327, 4.373, -11.638], [-13.61, 1.84, -11.591], [-16.113, 0.523, -11.573], [-9.338, 2.91, -11.517], [-0.117, 4.096, -11.336], [-14.837, 3.922, -11.226], [-17.054, 3.23, -11.055], [-9.495, 1.394, -9.643], [-1.963, 1.427, -9.605], [-5.714, 1.38, -9.596], [-3.803, 5.407, -9.654], [-11.311, 5.354, -9.622], [-17.116, 1.357, -9.372], [-13.21, 1.29, -9.407], [-7.625, 5.446, -9.488], [-0.084, 5.516, -9.343], [-15.131, 5.409, -9.259], [-9.506, 2.632, -7.683], [-1.959, 2.695, -7.671], [-5.705, 2.715, -7.675], [-13.248, 2.725, -7.582], [-3.827, 4.084, -7.702], [-17.157, 2.759, -7.531], [-11.359, 4.049, -7.67], [-7.624, 4.032, -7.655], [-0.038, 4.044, -7.57], [-15.198, 3.997, -7.489], [-13.293, 1.342, -5.701], [-9.504, 1.348, -5.727], [-5.715, 1.364, -5.748], [-1.931, 1.367, -5.731], [-17.154, 1.339, -5.684], [-11.388, -0.016, -5.736], [-7.607, -0.011, -5.734], [-3.822, -0.006, -5.745], [-0.035, 0.021, -5.688], [-15.22, 0.043, -5.663], [-11.43, 4.041, -3.81], [-7.62, 4.041, -3.81], [-3.81, 4.041, -3.81], [0.0, 4.041, -3.81], [-15.24, 4.041, -3.81], [-9.525, 2.694, -3.81], [-5.715, 2.694, -3.81], [-1.905, 2.694, -3.81], [-17.144, 2.694, -3.81], [-13.335, 2.694, -3.81], [-9.525, 1.347, -1.905], [-5.715, 1.347, -1.905], [-1.905, 1.347, -1.905], [-17.144, 1.347, -1.905], [-13.335, 1.347, -1.905], [-7.62, 0.0, -1.905], [-3.81, 0.0, -1.905], [0.0, 0.0, -1.905], [-15.24, 0.0, -1.905], [-11.43, 0.0, -1.905], [-7.62, 4.041, 0.0], [-3.81, 4.041, 0.0], [0.0, 4.041, 0.0], [-15.24, 4.041, 0.0], [-11.43, 4.041, 0.0], [-5.715, 2.694, 0.0], [-1.905, 2.694, 0.0], [-17.144, 2.694, 0.0], [-13.335, 2.694, 0.0], [-9.525, 2.694, 0.0], [-5.715, 1.347, 1.905], [-1.905, 1.347, 1.905], [-17.144, 1.347, 1.905], [-13.335, 1.347, 1.905], [-9.525, 1.347, 1.905], [-3.81, 0.0, 1.905], [0.0, 0.0, 1.905], [-15.24, 0.0, 1.905], [-11.43, 0.0, 1.905], [-7.62, 0.0, 1.905], [-3.81, 4.041, 3.81], [0.0, 4.041, 3.81], [-15.24, 4.041, 3.81], [-11.43, 4.041, 3.81], [-7.62, 4.041, 3.81], [-1.905, 2.694, 3.81], [-17.144, 2.694, 3.81], [-13.335, 2.694, 3.81], [-9.525, 2.694, 3.81], [-5.715, 2.694, 3.81], [-1.906, 1.356, 5.729], [-17.155, 1.353, 5.724], [-13.339, 1.34, 5.696], [-9.518, 1.343, 5.704], [-5.707, 1.353, 5.724], [-0.008, -0.001, 5.722], [-15.252, 0.005, 5.707], [-11.426, 0.005, 5.708], [-7.609, 0.002, 5.713], [-3.806, -0.002, 5.723], [-11.426, 4.03, 7.594], [-7.608, 4.038, 7.61], [-15.253, 4.036, 7.597], [-3.803, 4.055, 7.64], [-0.012, 4.056, 7.639], [-13.338, 2.701, 7.585], [-9.517, 2.693, 7.605], [-5.699, 2.697, 7.64], [-17.166, 2.7, 7.636], [-1.908, 2.692, 7.649], [-15.253, 5.418, 9.476], [-7.616, 5.406, 9.501], [-11.421, 5.369, 9.505], [-3.798, 5.393, 9.563], [-13.33, 1.32, 9.456], [-0.018, 5.391, 9.563], [-9.525, 1.333, 9.493], [-5.704, 1.354, 9.556], [-17.166, 1.358, 9.555], [-1.907, 1.387, 9.587], [-15.256, 4.001, 11.316], [-7.612, 4.012, 11.363], [-11.429, 3.967, 11.365], [-5.668, 2.757, 11.41], [-13.346, 2.665, 11.345], [-1.905, 2.855, 11.412], [-17.209, 2.76, 11.413], [-9.512, 2.65, 11.423], [-3.822, 4.134, 11.505], [-19.045, 4.147, 11.514], [-13.361, 1.248, 13.155], [-9.548, 1.208, 13.224], [-11.5, 5.136, 13.345], [-3.855, 0.36, 13.298], [-7.702, 5.087, 13.374], [-15.078, 5.003, 13.342], [-19.01, 0.39, 13.309], [-1.922, 1.67, 13.537], [-5.806, 1.724, 13.582], [-17.081, 1.791, 13.627], [-1.857, 3.247, 15.243], [-6.598, 3.308, 15.166], [-16.142, 3.296, 15.176], [-11.361, 3.353, 15.363], [-13.73, 1.962, 15.338], [-9.017, 1.98, 15.363], [-4.23, 1.965, 15.446], [-16.207, 0.542, 15.376], [-6.581, 0.572, 15.465], [-13.712, 4.641, 15.416], [-9.022, 4.646, 15.474], [-18.569, 1.98, 15.472], [-1.871, 0.475, 15.504], [-11.37, 0.671, 15.63], [-4.228, 4.587, 15.636], [-18.533, 4.598, 15.63], [-8.165, 3.27, 17.652], [-15.372, 4.602, 17.59], [-15.346, 1.924, 17.644], [-1.058, 4.571, 17.723], [-5.81, 4.608, 17.702], [-3.411, 3.252, 17.727], [-12.953, 3.268, 17.681], [-17.714, 3.249, 17.715], [-1.043, 1.901, 17.764], [-5.801, 1.94, 17.745], [-8.174, 0.592, 17.738], [-3.427, 0.568, 17.782], [-17.731, 0.561, 17.752], [-10.555, 4.64, 17.784], [-10.548, 1.979, 17.799], [-12.978, 0.576, 17.762], [-7.36, 4.638, 20.022], [-7.358, 1.952, 20.014], [-4.967, 3.286, 20.035], [-2.593, 4.612, 20.066], [-4.981, 0.588, 20.04], [-2.59, 1.923, 20.085], [-0.216, 3.25, 20.076], [-16.902, 4.592, 19.989], [-0.224, 0.556, 20.068], [-16.905, 1.905, 20.022], [-14.528, 3.255, 19.937], [-12.134, 4.611, 20.015], [-14.543, 0.561, 19.958], [-12.138, 1.924, 20.016], [-9.721, 3.292, 20.044], [-9.736, 0.596, 20.045], [-6.522, 3.301, 22.318], [-6.529, 0.611, 22.32], [-4.134, 1.961, 22.366], [-1.759, 3.281, 22.41], [-4.131, 4.647, 22.35], [-1.746, 0.592, 22.39], [-18.45, 1.912, 22.426], [-16.086, 3.247, 22.288], [-18.427, 4.604, 22.379], [-16.092, 0.562, 22.273], [-13.706, 1.891, 22.266], [-11.3, 3.254, 22.283], [-13.708, 4.586, 22.23], [-11.306, 0.558, 22.298], [-8.893, 1.942, 22.335], [-8.905, 4.631, 22.341]]}}, {"contact_face": "(110)", "contact_strains_percent": [-2.5, -2.5], "area_angstrom2": 61.6, "formula": "Pd56S39Zn39", "electron_barrier_eV": 1.65, "hole_barrier_eV": 1.71, "interface_energy_J_per_m2": 0.8, "rough_electron_barriers_at_the_semiconductors_upper_and_lower_faces_from_the_field_in_its_middle_eV": [1.71, 1.58], "k_mesh": [4, 4, 1], "largest_force_eV_per_angstrom": 0.058, "relaxation_settled": true, "thickest_mixed_layer_angstrom": 2.1, "contact_atoms": 56, "contact_atoms_over_3.6_angstrom_from_the_semiconductors": 27, "structure_from_the_learned_potential": {"lattice_angstrom": [[3.81, 5.388, 0.0], [-7.62, 5.388, 0.0], [-3.575, -0.437, 37.811]], "species": ["Pd", "Pd", "Pd", "Pd", "Pd", "Pd", "Pd", "Pd", "Pd", "Pd", "Pd", "Pd", "Zn", "Pd", "Pd", "Pd", "Pd", "Pd", "Zn", "Pd", "Zn", "S", "Pd", "S", "S", "S", "S", "S", "Zn", "Zn", "Zn", "Zn", "Zn", "Zn", "S", "S", "S", "S", "S", "S", "Zn", "Zn", "Zn", "S", "S", "S", "Zn", "Zn", "Zn", "S", "S", "S", "Zn", "Zn", "Zn", "S", "S", "S", "Zn", "Zn", "Zn", "S", "S", "S", "Zn", "Zn", "Zn", "S", "S", "S", "Zn", "Zn", "Zn", "S", "S", "S", "Zn", "Zn", "Zn", "S", "S", "S", "Zn", "Zn", "Zn", "Zn", "Zn", "Zn", "S", "S", "S", "S", "S", "Pd", "Pd", "Zn", "Pd", "S", "Pd", "Pd", "Pd", "Pd", "Zn", "Zn", "Pd", "Pd", "Pd", "Pd", "Pd", "Pd", "Pd", "Pd", "Pd", "Pd", "Pd", "Pd", "Pd", "Pd", "Pd", "Pd", "Pd", "Pd", "Pd", "Pd", "Pd", "Pd", "Pd", "Pd", "Pd", "Pd", "Pd", "Pd", "Pd", "Pd"], "cartesian_positions_angstrom": [[-2.113, 7.164, -16.138], [-3.367, 2.604, -16.078], [-7.195, 5.352, -16.03], [-4.654, 6.292, -16.05], [-0.81, 3.484, -16.035], [1.703, 4.408, -16.003], [-2.724, 4.878, -14.773], [-5.341, 4.005, -14.679], [-0.172, 5.8, -14.604], [-1.464, 1.227, -14.564], [-4.05, 8.524, -14.514], [1.109, 2.15, -14.494], [-2.137, 7.084, -13.603], [-0.9, 3.519, -13.294], [-3.483, 2.77, -13.2], [-4.482, 6.117, -13.187], [-7.148, 5.412, -12.971], [1.659, 4.495, -12.848], [-1.702, 1.468, -11.936], [-0.615, 6.018, -11.843], [-5.972, 7.497, -11.745], [-3.926, 4.463, -11.715], [-2.04, 8.514, -11.566], [-4.16, 9.432, -11.306], [-0.026, 3.821, -11.211], [-1.92, 6.856, -9.678], [1.918, 6.781, -9.553], [-5.758, 6.682, -9.523], [-3.782, 5.452, -9.542], [-3.87, 10.771, -9.386], [0.013, 5.51, -9.342], [-1.888, 8.094, -7.669], [-5.733, 8.058, -7.644], [-1.901, 2.736, -7.64], [-3.8, 4.068, -7.674], [0.002, 4.057, -7.581], [-3.822, 9.38, -7.565], [-1.902, 6.748, -5.743], [-5.72, 6.73, -5.718], [-1.902, 1.366, -5.736], [-3.807, 5.389, -5.726], [-7.624, 5.39, -5.698], [0.003, 5.411, -5.682], [-3.81, 4.041, -3.81], [-3.81, 9.429, -3.81], [0.0, 4.041, -3.81], [-1.905, 8.082, -3.81], [-5.715, 8.082, -3.81], [-1.905, 2.694, -3.81], [-1.905, 6.735, -1.905], [-5.715, 6.735, -1.905], [-1.905, 1.347, -1.905], [-3.81, 5.388, -1.905], [-3.81, 10.776, -1.905], [0.0, 5.388, -1.905], [-3.81, 4.041, 0.0], [-3.81, 9.429, 0.0], [0.0, 4.041, 0.0], [-1.905, 8.082, 0.0], [-5.715, 8.082, 0.0], [-1.905, 2.694, 0.0], [-1.905, 6.735, 1.905], [-5.715, 6.735, 1.905], [-1.905, 1.347, 1.905], [-3.81, 5.388, 1.905], [-7.62, 5.388, 1.905], [0.0, 5.388, 1.905], [-3.81, 4.041, 3.81], [-3.81, 9.429, 3.81], [0.0, 4.041, 3.81], [-1.905, 8.082, 3.81], [-5.715, 8.082, 3.81], [-1.905, 2.694, 3.81], [-1.891, 6.751, 5.715], [-5.71, 6.719, 5.711], [-1.923, 1.35, 5.732], [-3.788, 5.39, 5.723], [-7.634, 5.395, 5.708], [-0.006, 5.379, 5.71], [-0.022, 3.978, 7.578], [-3.811, 9.405, 7.598], [-3.776, 4.102, 7.691], [-1.856, 8.142, 7.593], [-5.723, 8.062, 7.615], [-1.935, 2.662, 7.678], [-3.764, 5.657, 9.442], [-0.072, 5.358, 9.415], [-3.806, 10.766, 9.453], [-1.825, 6.864, 9.503], [1.87, 6.642, 9.558], [-5.76, 6.787, 9.581], [-0.314, 3.855, 11.326], [-3.906, 9.54, 11.517], [1.758, 2.841, 11.547], [-1.028, 6.584, 11.83], [1.513, 7.106, 11.855], [-5.515, 4.75, 11.888], [-3.344, 5.513, 12.118], [-3.28, 7.735, 12.988], [-1.896, 3.941, 13.06], [3.341, 5.774, 13.105], [0.75, 4.9, 13.099], [-0.596, 8.442, 13.458], [-5.736, 6.722, 13.554], [-3.766, 5.374, 14.506], [1.328, 7.105, 14.546], [0.006, 2.67, 14.577], [-1.234, 6.259, 14.582], [-5.062, 8.952, 14.644], [-2.489, 9.796, 14.646], [0.665, 4.908, 16.022], [-1.873, 3.993, 16.013], [3.22, 5.822, 16.044], [-3.14, 7.582, 16.049], [-0.585, 8.482, 16.052], [-5.676, 6.699, 16.092], [0.034, 2.682, 17.471], [-3.77, 5.325, 17.444], [1.308, 7.148, 17.455], [-5.039, 8.967, 17.481], [-2.503, 9.832, 17.481], [-1.236, 6.23, 17.452], [3.214, 5.833, 18.9], [-0.598, 8.463, 18.902], [0.668, 4.921, 18.892], [-5.672, 6.703, 18.892], [-3.138, 7.561, 18.897], [-1.877, 3.998, 18.895], [-5.038, 8.978, 20.314], [-1.234, 6.212, 20.339], [0.028, 2.698, 20.33], [-2.504, 9.827, 20.297], [-3.772, 5.304, 20.34], [1.305, 7.149, 20.343]]}, "structure_relaxed_in_r2scan": {"lattice_angstrom": [[3.81, 5.388, 0.0], [-7.62, 5.388, 0.0], [-3.576, -0.443, 37.85]], "species": ["Pd", "Pd", "Pd", "Pd", "Pd", "Pd", "Pd", "Pd", "Pd", "Pd", "Pd", "Pd", "Zn", "Pd", "Pd", "Pd", "Pd", "Pd", "Zn", "Pd", "Zn", "S", "Pd", "S", "S", "S", "S", "S", "Zn", "Zn", "Zn", "Zn", "Zn", "Zn", "S", "S", "S", "S", "S", "S", "Zn", "Zn", "Zn", "S", "S", "S", "Zn", "Zn", "Zn", "S", "S", "S", "Zn", "Zn", "Zn", "S", "S", "S", "Zn", "Zn", "Zn", "S", "S", "S", "Zn", "Zn", "Zn", "S", "S", "S", "Zn", "Zn", "Zn", "S", "S", "S", "Zn", "Zn", "Zn", "S", "S", "S", "Zn", "Zn", "Zn", "Zn", "Zn", "Zn", "S", "S", "S", "S", "S", "Pd", "Pd", "Zn", "Pd", "S", "Pd", "Pd", "Pd", "Pd", "Zn", "Zn", "Pd", "Pd", "Pd", "Pd", "Pd", "Pd", "Pd", "Pd", "Pd", "Pd", "Pd", "Pd", "Pd", "Pd", "Pd", "Pd", "Pd", "Pd", "Pd", "Pd", "Pd", "Pd", "Pd", "Pd", "Pd", "Pd", "Pd", "Pd", "Pd", "Pd"], "cartesian_positions_angstrom": [[-2.121, 7.166, -16.14], [-3.372, 2.608, -16.096], [-7.208, 5.356, -16.053], [-4.665, 6.299, -16.066], [-0.817, 3.485, -16.055], [1.699, 4.406, -16.012], [-2.739, 4.886, -14.788], [-5.348, 4.016, -14.704], [-0.182, 5.799, -14.619], [-1.475, 1.232, -14.573], [-4.055, 8.524, -14.527], [1.087, 2.153, -14.512], [-2.143, 7.095, -13.59], [-0.894, 3.54, -13.298], [-3.474, 2.778, -13.222], [-4.511, 6.132, -13.197], [-7.149, 5.436, -12.95], [1.674, 4.487, -12.812], [-1.719, 1.488, -11.921], [-0.592, 6.034, -11.839], [-5.973, 7.488, -11.702], [-3.868, 4.501, -11.745], [-1.988, 8.568, -11.551], [-4.144, 9.398, -11.305], [-0.024, 3.805, -11.201], [-1.919, 6.839, -9.662], [1.916, 6.754, -9.529], [-5.754, 6.662, -9.493], [-3.779, 5.433, -9.551], [-3.871, 10.741, -9.403], [-0.004, 5.486, -9.352], [-1.882, 8.083, -7.674], [-5.728, 8.054, -7.637], [-1.899, 2.729, -7.639], [-3.797, 4.061, -7.664], [0.006, 4.049, -7.571], [-3.818, 9.375, -7.557], [-1.902, 6.748, -5.738], [-5.719, 6.726, -5.71], [-1.902, 1.365, -5.73], [-3.806, 5.388, -5.729], [-7.625, 5.39, -5.702], [0.002, 5.413, -5.683], [-3.81, 4.041, -3.81], [-3.81, 9.429, -3.81], [0.0, 4.041, -3.81], [-1.905, 8.082, -3.81], [-5.715, 8.082, -3.81], [-1.905, 2.694, -3.81], [-1.905, 6.735, -1.905], [-5.715, 6.735, -1.905], [-1.905, 1.347, -1.905], [-3.81, 5.388, -1.905], [-3.81, 10.776, -1.905], [0.0, 5.388, -1.905], [-3.81, 4.041, 0.0], [-3.81, 9.429, 0.0], [0.0, 4.041, 0.0], [-1.905, 8.082, 0.0], [-5.715, 8.082, 0.0], [-1.905, 2.694, 0.0], [-1.905, 6.735, 1.905], [-5.715, 6.735, 1.905], [-1.905, 1.347, 1.905], [-3.81, 5.388, 1.905], [-7.62, 5.388, 1.905], [0.0, 5.388, 1.905], [-3.81, 4.041, 3.81], [-3.81, 9.429, 3.81], [0.0, 4.041, 3.81], [-1.905, 8.082, 3.81], [-5.715, 8.082, 3.81], [-1.905, 2.694, 3.81], [-1.889, 6.755, 5.714], [-5.705, 6.717, 5.702], [-1.922, 1.353, 5.728], [-3.784, 5.39, 5.728], [-7.632, 5.401, 5.705], [-0.006, 5.385, 5.71], [-0.016, 3.985, 7.567], [-3.803, 9.406, 7.578], [-3.772, 4.109, 7.697], [-1.844, 8.141, 7.6], [-5.718, 8.07, 7.602], [-1.93, 2.669, 7.674], [-3.767, 5.65, 9.471], [-0.086, 5.346, 9.434], [-3.819, 10.766, 9.437], [-1.826, 6.856, 9.498], [1.862, 6.634, 9.526], [-5.766, 6.787, 9.544], [-0.358, 3.808, 11.285], [-3.901, 9.539, 11.496], [1.756, 2.876, 11.466], [-0.99, 6.628, 11.834], [1.519, 7.127, 11.832], [-5.52, 4.716, 11.917], [-3.377, 5.518, 12.097], [-3.275, 7.734, 12.974], [-1.892, 3.985, 13.047], [3.324, 5.76, 13.09], [0.76, 4.866, 13.055], [-0.583, 8.454, 13.478], [-5.745, 6.744, 13.521], [-3.76, 5.387, 14.52], [1.318, 7.095, 14.53], [-0.007, 2.666, 14.574], [-1.233, 6.257, 14.586], [-5.065, 8.958, 14.656], [-2.487, 9.808, 14.645], [0.657, 4.902, 16.022], [-1.88, 3.985, 16.009], [3.212, 5.822, 16.033], [-3.142, 7.596, 16.063], [-0.584, 8.474, 16.057], [-5.684, 6.707, 16.083], [0.034, 2.68, 17.471], [-3.776, 5.328, 17.448], [1.312, 7.139, 17.454], [-5.042, 8.974, 17.495], [-2.506, 9.839, 17.489], [-1.239, 6.227, 17.464], [3.218, 5.839, 18.914], [-0.6, 8.461, 18.912], [0.664, 4.923, 18.905], [-5.667, 6.705, 18.904], [-3.134, 7.566, 18.908], [-1.882, 3.989, 18.901], [-5.037, 8.981, 20.325], [-1.241, 6.21, 20.355], [0.033, 2.697, 20.349], [-2.507, 9.833, 20.311], [-3.779, 5.303, 20.36], [1.306, 7.151, 20.36]]}}, {"contact_face": "(100)", "contact_strains_percent": [3.4, -2.5], "area_angstrom2": 61.6, "formula": "Pd58S39Zn39", "electron_barrier_eV": 1.4, "hole_barrier_eV": 1.96, "interface_energy_J_per_m2": 0.76, "rough_electron_barriers_at_the_semiconductors_upper_and_lower_faces_from_the_field_in_its_middle_eV": [1.46, 1.35], "k_mesh": [6, 2, 1], "largest_force_eV_per_angstrom": 0.028, "relaxation_settled": true, "thickest_mixed_layer_angstrom": 2.1, "contact_atoms": 58, "contact_atoms_over_3.6_angstrom_from_the_semiconductors": 34, "structure_from_the_learned_potential": {"lattice_angstrom": [[0.0, 5.388, 0.0], [-11.43, 0.0, 0.0], [-1.439, -0.101, 38.493]], "species": ["Pd", "Pd", "Pd", "Pd", "Pd", "Pd", "Pd", "Pd", "Pd", "Pd", "Pd", "Pd", "Pd", "Pd", "Pd", "Pd", "S", "Zn", "Zn", "Zn", "S", "S", "Pd", "Zn", "S", "S", "S", "Zn", "Zn", "Zn", "Zn", "S", "Zn", "S", "S", "S", "S", "S", "Zn", "Zn", "Zn", "S", "S", "S", "Zn", "Zn", "Zn", "S", "S", "S", "Zn", "Zn", "Zn", "S", "S", "S", "Zn", "Zn", "Zn", "S", "S", "S", "Zn", "Zn", "Zn", "S", "S", "S", "Zn", "Zn", "Zn", "S", "S", "S", "Zn", "Zn", "Zn", "S", "S", "S", "Zn", "Zn", "Zn", "Zn", "S", "S", "Zn", "Zn", "S", "S", "Pd", "Pd", "Zn", "Zn", "S", "S", "Pd", "Pd", "Pd", "Pd", "Pd", "Pd", "Pd", "Zn", "Pd", "Pd", "Pd", "Pd", "Pd", "Pd", "Pd", "Pd", "Pd", "Pd", "Pd", "Pd", "Pd", "Pd", "Pd", "Pd", "Pd", "Pd", "Pd", "Pd", "Pd", "Pd", "Pd", "Pd", "Pd", "Pd", "Pd", "Pd", "Pd", "Pd", "Pd", "Pd"], "cartesian_positions_angstrom": [[-7.617, 4.543, -15.514], [-7.618, 1.844, -15.496], [-10.496, 4.512, -15.401], [-4.742, 4.512, -15.402], [-4.774, 1.814, -15.349], [-10.464, 1.814, -15.346], [-1.903, 4.479, -15.286], [-1.903, 1.757, -15.194], [-6.253, 3.198, -13.492], [-8.986, 3.2, -13.492], [-6.238, 0.527, -13.478], [-8.999, 0.528, -13.476], [-0.429, 3.103, -13.342], [-3.383, 3.103, -13.342], [-3.461, 0.422, -13.246], [-0.345, 0.422, -13.243], [-7.619, 4.602, -12.112], [-1.903, 1.772, -11.758], [-5.036, 1.918, -11.723], [-10.202, 1.921, -11.722], [-4.209, 4.358, -11.496], [-11.03, 4.355, -11.491], [-1.906, 4.379, -11.205], [-7.619, 5.399, -9.773], [-9.545, 1.35, -9.578], [-5.689, 1.348, -9.579], [-1.902, 1.397, -9.443], [-3.777, 5.396, -9.35], [-0.024, 5.396, -9.35], [-5.757, 2.702, -7.666], [-9.482, 2.702, -7.664], [-7.62, 4.09, -7.774], [-1.904, 2.75, -7.53], [-3.834, 4.013, -7.545], [-11.404, 4.014, -7.544], [-1.905, 1.332, -5.696], [-9.496, 1.363, -5.742], [-5.742, 1.363, -5.743], [-11.4, 0.027, -5.679], [-7.619, -0.032, -5.762], [-3.838, 0.026, -5.679], [-11.43, 4.041, -3.81], [-7.62, 4.041, -3.81], [-3.81, 4.041, -3.81], [-9.525, 2.694, -3.81], [-5.715, 2.694, -3.81], [-1.905, 2.694, -3.81], [-9.525, 1.347, -1.905], [-5.715, 1.347, -1.905], [-1.905, 1.347, -1.905], [-7.62, 0.0, -1.905], [-3.81, 0.0, -1.905], [-11.43, 0.0, -1.905], [-7.62, 4.041, 0.0], [-3.81, 4.041, 0.0], [-11.43, 4.041, 0.0], [-5.715, 2.694, 0.0], [-1.905, 2.694, 0.0], [-9.525, 2.694, 0.0], [-5.715, 1.347, 1.905], [-1.905, 1.347, 1.905], [-9.525, 1.347, 1.905], [-3.81, 0.0, 1.905], [-11.43, 0.0, 1.905], [-7.62, 0.0, 1.905], [-3.81, 4.041, 3.81], [-11.43, 4.041, 3.81], [-7.62, 4.041, 3.81], [-1.905, 2.694, 3.81], [-9.525, 2.694, 3.81], [-5.715, 2.694, 3.81], [-1.906, 1.353, 5.731], [-9.542, 1.341, 5.708], [-5.699, 1.341, 5.708], [-11.441, -0.012, 5.731], [-7.62, 0.021, 5.687], [-3.8, -0.013, 5.731], [-7.621, 3.992, 7.534], [-0.011, 4.051, 7.675], [-3.802, 4.051, 7.675], [-9.545, 2.698, 7.606], [-5.698, 2.698, 7.605], [-1.906, 2.699, 7.641], [-7.617, 5.333, 9.38], [-9.493, 1.31, 9.479], [-5.744, 1.312, 9.482], [0.002, 5.4, 9.57], [-3.806, 5.4, 9.569], [-1.903, 1.423, 9.588], [-7.628, 4.095, 11.349], [-3.316, 2.161, 11.542], [-0.502, 2.164, 11.547], [-9.154, 2.061, 11.633], [-6.107, 2.058, 11.632], [-3.689, 4.528, 11.812], [-0.121, 4.532, 11.816], [-1.908, 5.479, 13.095], [-7.63, 0.383, 13.091], [-4.844, 0.481, 13.328], [-10.41, 0.487, 13.34], [-7.63, 3.045, 13.476], [-4.811, 3.173, 13.481], [-10.444, 3.176, 13.491], [-1.908, 2.871, 13.612], [-0.503, 1.683, 15.32], [-9.051, 1.725, 15.344], [-6.204, 1.721, 15.331], [-3.324, 1.68, 15.304], [-3.307, 4.411, 15.333], [-0.517, 4.413, 15.347], [-6.215, 4.457, 15.377], [-9.04, 4.46, 15.389], [-7.618, 0.394, 17.32], [-4.76, 0.373, 17.286], [-1.925, 0.353, 17.285], [-10.497, 0.378, 17.304], [-7.618, 3.081, 17.31], [-4.751, 3.062, 17.274], [-1.925, 3.039, 17.28], [-10.505, 3.067, 17.292], [-6.157, 4.416, 19.236], [-3.341, 4.397, 19.239], [-0.524, 4.405, 19.231], [-9.064, 4.423, 19.23], [-6.155, 1.726, 19.234], [-3.344, 1.704, 19.245], [-0.526, 1.713, 19.229], [-9.062, 1.732, 19.23], [-4.733, 3.045, 21.219], [-1.95, 3.041, 21.217], [-10.528, 3.072, 21.131], [-7.591, 3.075, 21.126], [-4.734, 0.362, 21.218], [-1.95, 0.359, 21.216], [-10.529, 0.385, 21.13], [-7.588, 0.387, 21.127]]}, "structure_relaxed_in_r2scan": {"lattice_angstrom": [[0.0, 5.388, 0.0], [-11.43, 0.0, 0.0], [-1.439, -0.106, 38.519]], "species": ["Pd", "Pd", "Pd", "Pd", "Pd", "Pd", "Pd", "Pd", "Pd", "Pd", "Pd", "Pd", "Pd", "Pd", "Pd", "Pd", "S", "Zn", "Zn", "Zn", "S", "S", "Pd", "Zn", "S", "S", "S", "Zn", "Zn", "Zn", "Zn", "S", "Zn", "S", "S", "S", "S", "S", "Zn", "Zn", "Zn", "S", "S", "S", "Zn", "Zn", "Zn", "S", "S", "S", "Zn", "Zn", "Zn", "S", "S", "S", "Zn", "Zn", "Zn", "S", "S", "S", "Zn", "Zn", "Zn", "S", "S", "S", "Zn", "Zn", "Zn", "S", "S", "S", "Zn", "Zn", "Zn", "S", "S", "S", "Zn", "Zn", "Zn", "Zn", "S", "S", "Zn", "Zn", "S", "S", "Pd", "Pd", "Zn", "Zn", "S", "S", "Pd", "Pd", "Pd", "Pd", "Pd", "Pd", "Pd", "Zn", "Pd", "Pd", "Pd", "Pd", "Pd", "Pd", "Pd", "Pd", "Pd", "Pd", "Pd", "Pd", "Pd", "Pd", "Pd", "Pd", "Pd", "Pd", "Pd", "Pd", "Pd", "Pd", "Pd", "Pd", "Pd", "Pd", "Pd", "Pd", "Pd", "Pd", "Pd", "Pd"], "cartesian_positions_angstrom": [[-7.617, 4.549, -15.536], [-7.615, 1.852, -15.501], [-10.501, 4.515, -15.396], [-4.741, 4.516, -15.398], [-4.782, 1.817, -15.349], [-10.459, 1.814, -15.346], [-1.904, 4.488, -15.272], [-1.904, 1.761, -15.197], [-6.253, 3.206, -13.482], [-8.986, 3.207, -13.484], [-6.236, 0.53, -13.478], [-9.001, 0.53, -13.478], [-0.429, 3.102, -13.35], [-3.381, 3.102, -13.35], [-3.475, 0.423, -13.221], [-0.332, 0.422, -13.217], [-7.619, 4.608, -12.13], [-1.905, 1.776, -11.736], [-5.035, 1.916, -11.708], [-10.204, 1.917, -11.708], [-4.202, 4.327, -11.496], [-11.037, 4.326, -11.49], [-1.905, 4.36, -11.188], [-7.621, 5.384, -9.786], [-9.549, 1.328, -9.555], [-5.689, 1.325, -9.555], [-1.904, 1.4, -9.398], [-3.758, 5.37, -9.37], [-0.049, 5.371, -9.369], [-5.756, 2.695, -7.67], [-9.483, 2.696, -7.669], [-7.619, 4.082, -7.767], [-1.904, 2.754, -7.523], [-3.838, 4.014, -7.534], [-11.4, 4.015, -7.532], [-1.905, 1.332, -5.684], [-9.496, 1.362, -5.736], [-5.742, 1.362, -5.737], [-11.401, 0.031, -5.682], [-7.619, -0.033, -5.769], [-3.838, 0.03, -5.682], [-11.43, 4.041, -3.81], [-7.62, 4.041, -3.81], [-3.81, 4.041, -3.81], [-9.525, 2.694, -3.81], [-5.715, 2.694, -3.81], [-1.905, 2.694, -3.81], [-9.525, 1.347, -1.905], [-5.715, 1.347, -1.905], [-1.905, 1.347, -1.905], [-7.62, 0.0, -1.905], [-3.81, 0.0, -1.905], [-11.43, 0.0, -1.905], [-7.62, 4.041, 0.0], [-3.81, 4.041, 0.0], [-11.43, 4.041, 0.0], [-5.715, 2.694, 0.0], [-1.905, 2.694, 0.0], [-9.525, 2.694, 0.0], [-5.715, 1.347, 1.905], [-1.905, 1.347, 1.905], [-9.525, 1.347, 1.905], [-3.81, 0.0, 1.905], [-11.43, 0.0, 1.905], [-7.62, 0.0, 1.905], [-3.81, 4.041, 3.81], [-11.43, 4.041, 3.81], [-7.62, 4.041, 3.81], [-1.905, 2.694, 3.81], [-9.525, 2.694, 3.81], [-5.715, 2.694, 3.81], [-1.906, 1.356, 5.731], [-9.541, 1.342, 5.703], [-5.7, 1.342, 5.704], [-11.442, -0.011, 5.736], [-7.621, 0.026, 5.688], [-3.799, -0.011, 5.736], [-7.622, 3.991, 7.524], [-0.01, 4.054, 7.673], [-3.803, 4.054, 7.673], [-9.548, 2.702, 7.601], [-5.695, 2.703, 7.601], [-1.907, 2.698, 7.653], [-7.621, 5.322, 9.382], [-9.493, 1.31, 9.452], [-5.751, 1.311, 9.453], [0.0, 5.41, 9.583], [-3.814, 5.411, 9.582], [-1.907, 1.412, 9.577], [-7.628, 4.085, 11.347], [-3.299, 2.211, 11.508], [-0.517, 2.213, 11.507], [-9.164, 2.048, 11.633], [-6.101, 2.047, 11.63], [-3.718, 4.525, 11.793], [-0.1, 4.529, 11.798], [-1.91, 5.489, 13.066], [-7.63, 0.379, 13.052], [-4.842, 0.476, 13.306], [-10.416, 0.483, 13.319], [-7.636, 3.037, 13.462], [-4.809, 3.172, 13.477], [-10.452, 3.177, 13.487], [-1.903, 2.875, 13.622], [-0.501, 1.672, 15.33], [-9.058, 1.721, 15.34], [-6.2, 1.715, 15.323], [-3.322, 1.667, 15.308], [-3.3, 4.401, 15.338], [-0.526, 4.406, 15.354], [-6.218, 4.454, 15.358], [-9.039, 4.459, 15.371], [-7.616, 0.395, 17.307], [-4.761, 0.369, 17.291], [-1.928, 0.353, 17.31], [-10.495, 0.378, 17.311], [-7.617, 3.081, 17.308], [-4.749, 3.055, 17.277], [-1.925, 3.033, 17.3], [-10.509, 3.066, 17.296], [-6.161, 4.416, 19.241], [-3.344, 4.391, 19.253], [-0.522, 4.399, 19.242], [-9.058, 4.43, 19.235], [-6.153, 1.726, 19.239], [-3.348, 1.699, 19.264], [-0.526, 1.708, 19.246], [-9.056, 1.739, 19.227], [-4.736, 3.043, 21.237], [-1.95, 3.035, 21.238], [-10.528, 3.07, 21.137], [-7.588, 3.077, 21.128], [-4.736, 0.361, 21.234], [-1.95, 0.354, 21.23], [-10.528, 0.385, 21.134], [-7.585, 0.392, 21.131]]}}], "notes_on_the_results": {"notes": ["in all of its cells the two crystals have mixed, so the interface isn't abrupt: the barrier there is that of the mixed layer found, and not of the contact's own crystal and face, and the interface energy includes the heat of that reaction, as far as this thin cell and short search let it go", "the calculated gap is 0.2 to 0.4 eV narrower than the measured one"]}, "run_times": ["structure search with the learned potential PET-MAD, 6 runs (88 to 237 atoms): 447 to 1,263 s each on 16 vCPUs (AMD EPYC, Intel Xeon).", "r²SCAN relaxation in our DFT code, 3 runs (88 to 136 atoms): 68 to 483 s each on 16 vCPUs (AMD EPYC, Intel Xeon).", "r²SCAN single point in our DFT code (88 atoms): 222 s on 16 vCPUs (AMD EPYC).", "r²SCAN relaxation in our DFT code (237 atoms): 532 s on 60 vCPUs (AMD EPYC).", "r²SCAN single point in our DFT code (237 atoms): 460 s on 60 vCPUs (AMD EPYC).", "r²SCAN single point in our DFT code, 2 runs (134 to 136 atoms): 150 to 208 s each on 16 vCPUs (AMD EPYC)."]}